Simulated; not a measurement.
{"formula": "Cs3Cr2Br9", "space_group": "P6_3/mmc", "property": "magnetic ground state among collinear orders", "method": {"name": "r²SCAN+U+rVV10 (U = 1 eV on Cr)", "program": "dft", "known_error": "On oxides and halides with a U in our tests, it told rightly whether a magnet has a net moment or is an antiferromagnet in 158 of 184, missed measured ordered moments by 0.3 μB on average, and gave an order to 10 of 11 that really have none. Its competing phases and elements may have used one too. Put on one zero, their energies agreed within 0.13 meV per atom in nine of ten, but about one magnetic run in fifty ended in another state."}, "notes": ["The moments are spins alone, and a site's is that within a sphere whose radius is about 0.4 of its atom's shortest bond.", "A label such as Br1 counts that element's sites, in the structure's order.", "In our tests on five chlorides and bromides, the gap in r²SCAN with a U was up to 1.5 eV too narrow."], "caution": "Some of these results are doubtful; see the notes after them.", "values": {"magnetic_order": "antiferromagnetic", "kind_of_order_is_decided_in_this_method": true, "net_moment_μB_per_formula_unit": 0.0, "site_moments_μB": {"Cr": [2.87, -2.87], "Br1": [0.04, -0.04]}, "list_of_orders": [{"order": "the ground state's order (spins opposed in none of the Cr–Cr pairs at 3.34 Å and 2/3 at 7.38 Å)", "energy_meV_per_magnetic_atom": -1.8}, {"order": "spins opposed in none of the Cr–Cr pairs at 3.34 Å and 1/3 at 7.38 Å", "energy_meV_per_magnetic_atom": -1.5}, {"order": "spins opposed in none of the Cr–Cr pairs at 3.34 Å and all at 7.38 Å", "energy_meV_per_magnetic_atom": -1.0}, {"order": "spins opposed in all of the Cr–Cr pairs at 3.34 Å and 2/3 at 7.38 Å", "energy_meV_per_magnetic_atom": -0.1}, {"order": "parallel spins", "energy_meV_per_magnetic_atom": 0}]}, "structure": {"cell": {"a": 7.481, "c": 18.653}, "sites": [["Cs", "2b", 0, 0, 0.25], ["Cs", "4f", "1/3", "2/3", 0.076], ["Cr", "4f", "1/3", "2/3", 0.6605], ["Br", "6h", 0.5124, 0.0248, 0.25], ["Br", "12k", 0.174, 0.348, 0.5895]], "relaxed_in": "r²SCAN+U+rVV10 (U = 1 eV on Cr)", "starting_structure": "a measured one from the Crystallography Open Database"}, "measured": ["Measurements find no magnetic order, at 50 to 100 mK, by elastic and inelastic neutron scattering, on a single crystal (with a singlet ground state of Cr dimers; Grenier et al., arXiv:cond-mat/0403215, 2004)."], "ground_state": {"method": "r²SCAN+U+rVV10", "program": "dft", "energy_above_hull_meV_per_atom": 0}, "notes_on_the_results": {"notes": ["By their coarse meshes of k-points, the list's energies can be several meV off.", "Spins are parallel out to 3.34 Å, and opposed in 2/3 of the Cr–Cr pairs at 7.38 Å and in 2/3 at 7.48 Å. The spins form alternating (110) layers, 3.7 Å apart.", "This is the lowest state found from ten collinear starts. The list's distances and energies, per Cr, are from rougher runs with fewer k-points, on the structure relaxed from parallel spins. With the full k-points, and relaxed only where that promised a gain, this state lies 1.8 meV per Cr below parallel spins. Relaxing this order promised next to no gain, so its structure is the one to which the parallel start relaxed. The list leaves out further states, from +0.2 up."]}}